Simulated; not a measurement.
{"formula": "La3In2Ga4", "space_group": "C2/m", "property": "relaxed structure and formation energy", "method": {"name": "r²SCAN", "program": "dft", "known_error": "On alloys and other crystals with few anions or none in our tests, it missed measured formation enthalpies by 0.05 eV per atom and volumes by 1.5% on average. Its competing phases and elements may have used any of our builds. Put on one zero, their energies agreed within 0.13 meV per atom in nine of ten, but about one magnetic run in fifty ended in another state."}, "notes": ["The hull is built from a list of measured and predicted phases of these elements, in the same method. Most of those were relaxed by a learned potential and then loosely by DFT, which in a few left the potential's cell as it was.", "The states at the Fermi level are averaged over about 0.1 eV.", "A label such as La1 counts that element's sites, in the structure's order.", "The formation energy is relative to double hcp La, tetragonal In and α-Ga.", "Our list of phases has no other structure of this formula, so none was compared."], "values": {"formation_energy_eV_per_atom": -0.735, "energy_above_hull_meV_per_atom": 35, "cohesive_energy_eV_per_atom": 3.84, "band_gap_eV": 0.0, "states_at_fermi_level_per_eV_per_atom": 0.43, "unenhanced_sommerfeld_coefficient_mJ_per_K2_per_mol_of_atoms": 1.02, "density_g_per_cm3": 6.59, "volume_Å3_per_atom": 25.89, "magnetic_order": "none", "dimensions_of_bonding": 3, "is_polar": false, "nearest_neighbours_Å": {"Ga–Ga": 2.46, "In–Ga": 2.63, "La–Ga": 3.27}, "neighbours": {"La1": "8 Ga (4 at 3.37, 2 at 3.45 and 2 at 3.63 Å) and 4 In at 3.39 Å", "La2": "8 Ga at 3.27 to 3.54 Å and 4 In (1 at 3.39, 2 at 3.45 and 1 at 3.48 Å)", "In": "3 Ga (2 at 2.63 and 1 at 2.65 Å) and 6 La (3 at 3.39, 2 at 3.45 and 1 at 3.48 Å)", "Ga1": "1 Ga at 2.46 Å, 2 In at 2.63 Å and 6 La at 3.27 to 3.63 Å", "Ga2": "2 Ga at 2.51 Å, 1 In at 2.65 Å and 6 La at 3.28 to 3.54 Å"}, "lowest_mixture_of_other_formulas": [{"formula": "LaGa2", "space_group": "P6/mmm", "share_of_atoms": 0.667, "formation_energy_eV_per_atom": -0.819, "structure_is_from": "the Materials Project"}, {"formula": "LaIn2", "space_group": "Imma", "share_of_atoms": 0.333, "formation_energy_eV_per_atom": -0.67, "structure_is_from": "the Materials Project"}], "energy_above_that_mixture_meV_per_atom": 35}, "structure": {"cell": {"a": 11.863, "b": 4.447, "c": 8.974, "beta": 100.13}, "sites": [["La", "2a", 0, 0, 0], ["La", "4i", 0.3338, 0, 0.3322], ["In", "4i", 0.3919, 0, 0.7266], ["Ga", "4i", 0.0672, 0, 0.4101], ["Ga", "4i", 0.2839, 0, 0.9607]], "relaxed_in": "r²SCAN", "before_relaxation": {"source": "a calculated one from the Alexandria database", "space_group": "C2/m", "cell": {"a": 11.796, "b": 4.494, "c": 9.023, "beta": 101.32}, "sites": [["La", "2a", 0, 0, 0], ["La", "4i", 0.3339, 0, 0.332], ["In", "4i", 0.3918, 0, 0.7267], ["Ga", "4i", 0.0721, 0, 0.4154], ["Ga", "4i", 0.2895, 0, 0.9673]]}}, "notes_on_the_results": {"notes": ["DFT reaches this structure both by itself and after a learned potential has taken the relaxation's first steps. No distortion of lower symmetry was looked for, except any that an order of spins or orbitals brings, so the crystal may be unstable against one.", "No lower state came from starting with parallel spins."]}, "run_times": {"relaxation_and_ground_state": ["The learned potential PET-MAD, first guess at the structure, which DFT may not use (9 atoms): 13 s on 4 vCPUs (AMD EPYC).", "r²SCAN single point, 3 runs (9 atoms): from 13 s (162 k-points, light settings) to 17 s (50 k-points, spin-polarised) on 4 vCPUs (AMD EPYC), summing to 46 s.", "r²SCAN single point, 3 runs (9 atoms): from 10 s to 11 s (both of those: 162 k-points, spin-polarised, light settings) on 16 vCPUs (AMD EPYC), summing to 32 s.", "r²SCAN relaxation (9 atoms, 200 k-points, 7 steps): 21 s on 16 vCPUs (AMD EPYC).", "r²SCAN relaxation (9 atoms, 60 k-points, 5 steps): 20 s on 4 vCPUs (AMD EPYC).", "r²SCAN single point with band energies (9 atoms, 200 k-points, bands at 264 k-points): 22 s on 16 vCPUs (AMD EPYC).", "Together these used 25 vCPU-minutes."]}}